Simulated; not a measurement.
{"formula": "Mg4Ga5Sn", "space_group": "P4/mmm", "property": "relaxed structure and formation energy", "method": {"name": "r²SCAN", "program": "dft", "known_error": "On alloys and other crystals with few anions or none in our tests, it missed measured formation enthalpies by 0.05 eV per atom and volumes by 1.5% on average. Its competing phases and elements may have used any of our builds. Put on one zero, their energies agreed within 0.13 meV per atom in nine of ten, but about one magnetic run in fifty ended in another state."}, "notes": ["The values with spin–orbit coupling rest on a further run, with no atom moved. All the others leave it out.", "The hull is built from a list of measured and predicted phases of these elements, in the same method. Most of those were relaxed by a learned potential and then loosely by DFT, which in a few left the potential's cell as it was.", "The states at the Fermi level are averaged over about 0.1 eV.", "A label such as Mg1 counts that element's sites, in the structure's order.", "The formation energy is relative to hcp Mg, α-Ga and grey Sn.", "Our list of phases has no other structure of this formula, so none was compared.", "r²SCAN puts grey tin, the reference for Sn, about 0.1 eV per atom too far below white tin, the metal (against the real difference in Mehl et al., arXiv:2010.07168). So a metal's formation energy can be about 0.1 eV too high for each Sn atom, as our fit to measured intermetallics also finds, with a wide scatter. That changes its energy above the hull only where elemental Sn is a competing phase."], "caution": "Some of these results are doubtful; see the notes after them.", "values": {"formation_energy_eV_per_atom": -0.042, "energy_above_hull_meV_per_atom": 132, "cohesive_energy_eV_per_atom": 2.47, "band_gap_eV": 0.0, "states_at_fermi_level_per_eV_per_atom": 0.36, "unenhanced_sommerfeld_coefficient_mJ_per_K2_per_mol_of_atoms": 0.84, "density_g_per_cm3": 4.82, "volume_Å3_per_atom": 19.46, "magnetic_order": "none", "formation_energy_with_spin_orbit_eV_per_atom": -0.041, "band_gap_with_spin_orbit_eV": 0.0, "states_at_fermi_level_with_spin_orbit_per_eV_per_atom": 0.36, "dimensions_of_bonding": 3, "is_polar": false, "nearest_neighbours_Å": {"Mg–Ga": 2.92, "Sn–Sn": 3.12}, "neighbours": {"Mg1": "8 Ga at 2.93 Å and 4 Mg at 3.12 Å [cuboctahedron]", "Mg2": "8 Ga (4 at 2.92 and 4 at 2.96 Å) and 4 Mg at 3.12 Å [cuboctahedron]", "Ga1": "8 Mg at 2.93 Å and 4 Ga at 3.12 Å [cuboctahedron]", "Ga2": "8 Mg (4 at 2.92 and 4 at 2.93 Å) and 4 Ga at 3.12 Å [cuboctahedron]", "Ga3": "4 Mg at 2.96 Å, 4 Ga at 3.12 Å and 4 Sn at 3.16 Å [cuboctahedron]", "Sn": "4 Sn at 3.12 Å and 8 Ga at 3.16 Å [cuboctahedron]"}, "lowest_mixture_of_other_formulas": [{"formula": "Mg2Ga5", "space_group": "I4/mmm", "share_of_atoms": 0.7, "formation_energy_eV_per_atom": -0.137, "structure_is_from": "the Materials Project"}, {"formula": "Mg2Sn", "space_group": "Fm-3m", "share_of_atoms": 0.3, "formation_energy_eV_per_atom": -0.26, "structure_is_from": "the Materials Project"}], "energy_above_that_mixture_meV_per_atom": 132}, "structure": {"cell": {"a": 3.116, "c": 20.044}, "sites": [["Mg", "2g", 0, 0, 0.0966], ["Mg", "2g", 0, 0, 0.2885], ["Ga", "1c", 0.5, 0.5, 0], ["Ga", "2h", 0.5, 0.5, 0.193], ["Ga", "2h", 0.5, 0.5, 0.387], ["Sn", "1b", 0, 0, 0.5]], "relaxed_in": "r²SCAN", "before_relaxation": {"source": "a calculated one from the Alexandria database", "space_group": "P4/mmm", "cell": {"a": 3.438, "c": 17.297}, "sites": [["Mg", "2g", 0, 0, 0.0953], ["Mg", "2g", 0, 0, 0.2885], ["Ga", "1c", 0.5, 0.5, 0], ["Ga", "2h", 0.5, 0.5, 0.1911], ["Ga", "2h", 0.5, 0.5, 0.3849], ["Sn", "1b", 0, 0, 0.5]]}}, "notes_on_the_results": {"notes": ["DFT reaches this structure both by itself and after a learned potential has taken the relaxation's first steps. No distortion of lower symmetry was looked for, except any that an order of spins or orbitals brings, so the crystal may be unstable against one.", "The crystal's relaxation moved far from the starting structure.", "No moments survive from a start with parallel spins."]}, "run_times": {"relaxation_and_ground_state": ["The learned potential PET-MAD, first guess at the structure, which DFT may not use (10 atoms): 21 s on 4 vCPUs (Intel Xeon).", "r²SCAN single point, 6 runs (10 atoms): from 9 s (162 k-points, light settings) to 15 s (162 k-points, spin-polarised, light settings) on 4 vCPUs (AMD EPYC), summing to 72 s.", "r²SCAN relaxation, 2 runs (10 atoms): 12 s (64 k-points, 4 steps) and 35 s (196 k-points, 10 steps) on 4 vCPUs (AMD EPYC).", "r²SCAN relaxation, 3 runs (10 atoms): from 12 s (484 k-points, 5 steps) to 28 s (400 k-points, 16 steps) on 16 vCPUs (AMD EPYC), summing to 55 s.", "r²SCAN single point with band energies (10 atoms, 242 k-points, bands at 147 k-points): 10 s on 16 vCPUs (AMD EPYC).", "r²SCAN single point with density of states (10 atoms, 98 k-points, 784-point k-mesh for the density of states): 16 s on 4 vCPUs (AMD EPYC).", "r²SCAN+SOC single point with density of states (10 atoms, 98 k-points, 784-point k-mesh for the density of states): 19 s on 16 vCPUs (AMD EPYC).", "Together these used 33 vCPU-minutes."]}}